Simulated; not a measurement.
{"fragment": "SiH3N(CH3)2", "formula": "SiC2H9N", "covered_by": "F*, 16 in the cell, or 10.1 a nm²", "face": "MnP-type RhSi(011)", "about": "Part of a network of reactions for the thermal atomic layer deposition of RhSi on itself. The slab was cut from the crystal at rev-vdW-DF2's lattice (a = 5.570, b = 3.107, c = 6.393 Å), and is 7.0 Å thick, with its lowest 50% of atoms held and Si outermost. In rev-vdW-DF2 it had the lowest surface energy of 38 endings of 9 low-index faces that aren't polar, each in its smallest cell, at chemical potentials midway between those of the film's equilibria with its two neighbouring solids. In rev-vdW-DF2's tests of this slab with Cl, CO and an adatom, a finer k-mesh than the energies' moved an energy of adsorption by up to 0.02 eV (1.2%), and more held layers by 0.05 eV (3.8%), where the percentages are of those energies' mean size. The film is taken to be this form of the crystal, though it may grow in another, or be amorphous.", "method": "Plane-wave PAW DFT in our DFT code. rev-vdW-DF2 made the structures and vibrations, from starts that learned potentials proposed, and r²SCAN+rVV10, optB88-vdW and RPBE are single points on those structures. optB88-vdW is close kin to rev-vdW-DF2, so their agreement shows little. RPBE has no dispersion, so it binds large fragments too weakly, to the slab and to each other. A star marks what is adsorbed. Energies are electronic, with no zero-point energy unless they say so. PET-MAD ran with D3 dispersion. The slab is Rh48Si48, with its lowest 48 atoms held, in a cell of 1.58 nm² by 27.5 Å, with a dipole correction. Its k-mesh is 2×2 shifted for structures and 2×2 shifted for energies, which are extrapolated from a Gaussian smearing of 0.2 eV. Each energy had a search for lower electronic states. rev-vdW-DF2's also tested for a magnet, and the other methods have spin only where it found one. In a bond or a structure the slab's atoms are marked (s) and the layer's (l), and z is from the slab's highest atom under the layer alone. Atoms count as bonded within 1.22 times the sum of their covalent radii plus 0.1 Å, and hollows of different stacking aren't told apart. Wavenumbers are with the slab held still, so by the reduced mass the stretch of a bond to one of its atoms is too low, by up to about half where that atom is much the lighter. The layer is held still too, so the stretch of a heavy atom's bond to one of its light atoms can be several times too low. The layer's copies are spectators, and whatever the equation names is added to them. Every structure has that same count, which stay whole on the slab but are arranged anew, and its energy is taken against the layer alone, as its own search arranged it, which needn't be the lowest way. What is added can squeeze the spectators into the rest of a small cell, which can cost more than on a wide face at this coverage. Only a metal atom that is added, bare or in a complex, may bond to spectators, and not if one of its ligands is their like. Any other bond to one counts as another species, and so as another step. Whether such a layer would form, or last at a process's temperature, isn't tested here.", "the_layer_alone_in_rev-vdW-DF2": {"copies_by_their_bonds": {"F to 1 Si": 13, "F to 1 Rh and 1 Si": 3}, "it_rebuilds_the_face": "It moves atoms of the slab by up to about 1.8 Å."}, "known_errors": ["Against 9 binding energies of H, O and small molecules on Ru, Rh and Ir, derived from measurements, the mean absolute error was 0.33 eV (29% of the mean size) in rev-vdW-DF2, 0.49 (43%) in r²SCAN+rVV10, 0.33 (29%) in optB88-vdW and 0.29 (25%) in RPBE. In rev-vdW-DF2, all of them were too strong. RPBE's error is mostly that of NH₃ and two alkanes, which it binds too weakly or not at all. In rev-vdW-DF2, 7 differences between them of over 0.2 eV (0.61 on average) were 25% off, and 100% had the right sign. So rev-vdW-DF2 missed our pass mark (0.2 eV and 25%, with differences under 50% off and 85% right in sign). Trends between faces are barely tested. No measured case had a halogen, a precursor or a large ligand, or was on Mo or a compound.", "That check is of clean faces. Among spectators only two values were checked, water's binding among O on Ru and CO's barrier to burning among O on Rh (with 0.44 of a layer, against the measured 0.5), and the mean absolute error was 0.18 eV (20% of the mean size) in rev-vdW-DF2, 0.33 (37%) in r²SCAN+rVV10, 0.18 (21%) in optB88-vdW and 0.27 (30%) in RPBE. These are too few for a pass.", "A lower arrangement may exist. A fragment that is no step's reactant has seldom had such a start.", "Of 161 random states and tops on covered faces, a search twice as long from another seed found one lower by over 0.1 eV for 29 (18%), by 1.12 eV at most, and only a higher one for 25. It found one for 1 of the 2 that had none.", "In 14 random cases with no spin in the narrower cells, VASP's r²SCAN+rVV10 gave the saddles' heights over their two ends within 0.008 eV of this program's on average (1.0% of their mean size), and 0.04 eV at worst."], "search": "The learned potential PET-MAD relaxed 112 starts, and then 144 changes to the lowest. The starts brought the free molecule down onto the layer or into a hole in it, or took its poses from the clean face, so a lower form may lie behind a barrier. Some were set aside, as it broke up (19 starts); a spectator rose out of contact with the slab (4 starts); one of the slab's atoms left its site (3 starts); it bonded to a spectator (2 starts). Another learned potential relaxed the lowest again. DFT relaxed 5 of the proposed structures. The given state is from one that was taken from the path of a step.", "reaction": "SiH3N(CH3)2(g) → SiH3N(CH3)2*", "its_energy_eV": {"covered": {"rev-vdW-DF2": -0.96, "r²SCAN+rVV10": -1.02, "optB88-vdW": -1.06, "RPBE": 0.01, "range": "1.07 eV, 140% of their mean size (0.10 eV without RPBE)", "signs": "too near zero to tell"}, "clean": {"rev-vdW-DF2": -1.76, "r²SCAN+rVV10": -1.98, "optB88-vdW": -1.7, "RPBE": -0.62}}, "rise_from_the_clean_face_eV": {"rev-vdW-DF2": 0.8, "r²SCAN+rVV10": 0.96, "optB88-vdW": 0.65, "RPBE": 0.63, "range": "0.33 eV, 43% of their mean size (0.31 eV without RPBE)", "signs": "agree"}, "in_rev-vdW-DF2": {"bonded": "H to 1 Rh", "bonded_on_the_clean_face": "N to 1 Si; Si to 1 Rh and 1 Si; H to 1 Rh", "bonds_to_the_slab_Å": {"H12–Rh(s)": [1.83]}, "own_bonds_Å": {"C1–N5": 1.46, "N5–C6": 1.46, "N5–Si10": 1.7, "Si10–H11": 1.48, "Si10–H12": 1.65, "Si10–H13": 1.48}, "bader_charge_e": 0.4, "bader_charges_e": {"C1": 0.35, "N5": -1.43, "C6": 0.34, "Si10": 2.68}, "work_function_eV": {"the_layer_alone": 6.76, "with_it": 5.76}, "wavenumbers_cm-1": "33 57 78 112 138 159 217 248 302 306 374 395 582 663 695 739 813 882 992 1046 1075 1122 1162 1269 1401 1421 1425 1436 1443 1469 1522 2196 2259 2914 2919 2964 2968 3038 3050", "to_the_nearest_spectators_Å": ["H13–F(l) 2.57", "H8–F(l) 2.81", "Si10–F(l) 3.07"], "structure_Å": "C1 0.00 0.00 3.26; H2 -0.69 0.82 2.98; H3 0.02 -0.08 4.36; H4 -0.39 -0.94 2.84; N5 1.35 0.26 2.78; C6 1.92 1.51 3.28; H7 2.97 1.61 2.98; H8 1.36 2.38 2.91; H9 1.87 1.51 4.39; Si10 2.12 -0.66 1.57; H11 1.48 -2.00 1.48; H12 1.92 -0.10 0.04; H13 3.58 -0.57 1.73; Rh(s) 1.77 0.41 -1.72; F(l) 5.60 -0.05 0.23; F(l) 1.13 3.06 0.19; F(l) 4.04 -2.84 0.58"}, "notes": ["SiH3N(CH3)2* is bound differently on the clean face (N to 1 Si; Si to 1 Rh and 1 Si; H to 1 Rh), so the two faces' values are of unlike states."], "doubts": ["Some of these results are doubtful; see the notes after them."], "notes_on_the_results": {"doubts": ["SiH3N(CH3)2*, with the layer, moves an atom of the slab by about 1.62 Å, so it doesn't simply lie on the face as that was cut.", "On PET-MAD 26 of 112 starts of SiH3N(CH3)2* broke up, so it may split where it reaches the slab, as most of those starts put it in a ready hole in the layer. Its state is only the lowest that stayed whole.", "In rev-vdW-DF2 1 of 5 starts of SiH3N(CH3)2* on the clean face didn't stay as they were. The lowest of those became SiH2N(CH3)2* + H*, 0.16 eV below the given state, which may be short-lived.", "On PET-MAD 15 of 112 starts of SiH3N(CH3)2* on the clean face broke up, so it may split as it lands. Its state is only the lowest that stayed whole."]}, "run_times": ["a search for a fragment's layers with the learned potential PET-MAD (128 atoms): 7,575 s on 16 vCPUs (AMD EPYC).", "anneals by molecular dynamics, and relaxations with a learned potential, and not DFT (112 atoms): 118 s on one shared H100.", "relaxations with a learned potential, and not DFT, 2 runs (112 to 125 atoms): 3 to 4 s each on one shared H100.", "rev-vdW-DF2 relaxation of a slab in our DFT code, 10 runs (112 to 125 atoms): 119 to 1,350 s each on 16 vCPUs (AMD EPYC, Intel Xeon).", "rev-vdW-DF2 single point on a slab in our DFT code, with a search for lower electronic states, 7 runs (112 to 125 atoms): 36 to 983 s each on 16 vCPUs (AMD EPYC, Intel Xeon).", "a search for a fragment's poses with the learned potential PET-MAD (109 atoms): 950 s on 16 vCPUs (AMD EPYC).", "a search for a fragment's poses among spectators with the learned potential PET-MAD (125 atoms): 2,461 s on 16 vCPUs (AMD EPYC).", "r²SCAN+rVV10 single point on a slab in our DFT code, with a search for lower electronic states, 4 runs (112 to 125 atoms): 177 to 3,377 s each on 16 vCPUs (AMD EPYC, Intel Xeon).", "optB88-vdW single point on a slab in our DFT code, with a search for lower electronic states, 4 runs (112 to 125 atoms): 39 to 1,778 s each on 16 vCPUs (AMD EPYC, Intel Xeon).", "RPBE single point on a slab in our DFT code, with a search for lower electronic states, 4 runs (112 to 125 atoms): 34 to 530 s each on 16 vCPUs (AMD EPYC, Intel Xeon).", "rev-vdW-DF2 force constants of an adsorbate by finite differences in our DFT code, 3 runs (125 atoms): 559 to 1,415 s each on 16 vCPUs (AMD EPYC, Intel Xeon).", "rev-vdW-DF2 relaxation with a molecule's height held in our DFT code, with the learned potential PET-MAD choosing the steps, 2 runs (125 atoms): 381 to 1,167 s each on 16 vCPUs (Intel Xeon)."]}